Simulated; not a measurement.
{"material": "amorphous In₈₈Zn₁₂ oxide", "nominal_atomic_percent": {"In": 36.07, "O": 59.02, "Zn": 4.92}, "how_its_cells_were_made": "The learned potential PET-MAD-S 1.6 cooled 6 melts of about 100 atoms (starting temperature 3100 to 3400 K) at 69 to 630 K/ps, with its pressure corrected to DFT's, to 45% of their starting temperature, and then to 300 K in a few ps. VASP, in r²SCAN+rVV10 without spin, then relaxed each glass's atoms and volume at 0 K. Springs kept the hot anions from pairing. So fast a quench leaves more disorder than a real glass has, and the composition may really crystallise or unmix.", "cell": "Number 4 of 6. One cell's values scatter about the glass's.", "atoms_in_the_cell": {"In": 36, "O": 59, "Zn": 5}, "structure": {"method": "A learned potential's quench, last relaxed in r²SCAN+rVV10 by our DFT code.", "cubic_cell_side_angstrom": 10.915, "positions_angstrom": {"In": [[2.94, 0.34, 5.25], [8.59, 0.64, 9.77], [0.8, 2.84, 4.22], [9.05, 2.4, 1.61], [8.98, 3.38, 7.04], [0.6, 9.01, 9.79], [0.19, 9.17, 5.11], [6.16, 1.7, 6.87], [8.56, 9.61, 1.45], [5.25, 9.16, 6.21], [2.53, 8.5, 7.53], [0.11, 0.76, 7.53], [6.73, 3.32, 3.94], [8.33, 5.69, 1.64], [7.8, 8.37, 4.33], [3.95, 3.61, 5.61], [8.44, 9.68, 7.17], [4.22, 7.34, 9.78], [8.83, 0.72, 4.45], [3.05, 8.62, 3.56], [3.94, 5.1, 1.94], [1.1, 3.7, 7.67], [3.39, 0.88, 8.45], [0.43, 10.88, 2.08], [5.73, 7.94, 1.52], [1.85, 6.13, 5.23], [3.8, 4.32, 8.97], [5.79, 0.27, 3.44], [9.88, 6.73, 7.31], [8.22, 7.56, 9.94], [3.42, 10.5, 0.42], [6.66, 5.79, 7.04], [5.4, 2.24, 0.71], [1.74, 2.82, 0.31], [0.98, 7.54, 1.68], [10.67, 5.24, 10.23]], "O": [[7.48, 1.42, 2.94], [9.49, 0.51, 0.81], [3.41, 7.81, 5.65], [10.83, 2.68, 6.22], [8.15, 6.56, 3.5], [7.71, 9.7, 10.34], [8.36, 5.35, 10.45], [7.87, 2.27, 5.61], [7.44, 2.31, 0.01], [6.77, 9.41, 2.67], [5.07, 6.23, 0.44], [10.59, 3.47, 0.56], [4.53, 7.19, 2.99], [1.14, 7.65, 3.81], [10.26, 7.29, 9.45], [9.49, 9.75, 3.4], [9.53, 1.99, 8.56], [4.46, 0.19, 6.8], [1.59, 1.85, 8.51], [4.93, 9.03, 10.88], [5.27, 1.95, 4.83], [2.18, 7.44, 9.31], [10.74, 9.1, 0.86], [1.7, 0.79, 0.67], [2.4, 2.26, 5.36], [9.89, 10.82, 6.01], [10.37, 1.59, 3.22], [1.7, 4.35, 9.66], [10.04, 10.1, 8.67], [7.83, 7.54, 7.95], [1.52, 10.4, 3.87], [7.05, 3.71, 7.92], [10.3, 4.81, 8.18], [2.61, 4.83, 6.84], [7.11, 0.19, 8.12], [9.32, 8.23, 5.84], [3.84, 3.44, 10.91], [4.71, 8.78, 8.19], [10.39, 6.1, 1.33], [2.12, 5.86, 1.34], [4.77, 0.77, 10.0], [4.6, 0.7, 1.84], [5.05, 5.86, 8.45], [0.28, 4.92, 4.25], [8.53, 4.0, 2.9], [4.37, 10.0, 4.38], [5.82, 4.67, 5.39], [5.6, 3.81, 2.21], [7.12, 10.16, 5.42], [2.52, 9.0, 1.58], [8.64, 5.34, 6.19], [6.28, 7.44, 5.62], [1.87, 3.25, 2.41], [2.36, 10.1, 9.35], [0.82, 7.43, 6.59], [7.78, 7.61, 1.01], [4.37, 2.75, 7.66], [1.62, 10.22, 6.6], [3.38, 5.1, 4.17]], "Zn": [[7.56, 3.8, 9.72], [9.32, 5.35, 4.38], [0.69, 4.77, 2.19], [5.86, 10.07, 9.43], [4.92, 6.35, 4.68]]}}, "density": {"method": "The volume that VASP's r²SCAN+rVV10 gave after the learned potential's quench.", "known_error": "It was 4% from the measured density (root mean square) in 45 oxide glasses and dense films.", "g_per_cm3": 6.9}, "thermal_conductivity": {"method": "Calculated by the harmonic theory of Allen and Feldman, in r²SCAN+rVV10 without spin, by our plane-wave PAW DFT code. That relaxed the cell's atoms again at its volume, to 0.003 eV/Å, and found its force constants by perturbation theory, at 500 eV and Γ. They were interpolated to 4×4×4 wavevectors, with the long-ranged forces of the Born charges. A mode's diffusivity sums its couplings to the others by the heat flux, and we gave that sum's delta function a Gaussian's standard deviation of 0.98 meV, which is four spacings of the lower half of the modes. The modes have Bose–Einstein statistics, and the structure is frozen at every temperature. Anharmonicity, the long free paths of sound waves, any electrons' heat and a film's interfaces are left out.", "known_error": "It usually reads low, and it failed its check on films. For about 55 bulk oxide glasses at room temperature, it gave a median 0.8 of the measured value, and 0.65 to 1.1 for eight in ten. About a quarter of those were measured as diffusivities, which we multiplied by our own heat capacities. For 19 oxide and nitride films the median was 0.8 too, but that range was 0.5 to 1.6, and it predicted the changes between one laboratory's films no better than assuming none. In–Zn and In–Ga–Zn oxides read 0.45 to 0.75, and no oxide of Hf or Zr could be checked. Other temperatures are nearly unchecked, and the cold values can be much lower still, as Si₃N₄'s was at 100 K.", "cautions": ["Some of these results are doubtful; see the notes after them."], "at_300_k_w_per_m_k": 0.863, "along_x_y_and_z_at_300_k_w_per_m_k": [0.857, 0.86, 0.873], "by_temperature_w_per_m_k": {"100 K": 0.483, "150 K": 0.638, "200 K": 0.744, "250 K": 0.815, "300 K": 0.863, "400 K": 0.92, "500 K": 0.95, "600 K": 0.968}, "notes_on_the_results": {"cautions": ["In this cell, the Bragg reflections are near or over our limit for a glass, so there may be some crystalline order."]}}, "dielectric_response": {"method": "Perturbation theory in r²SCAN+rVV10 by our DFT code, on a shifted 2×2×2 mesh, with the ions' part from the harmonic modes at Γ. One soft mode can dominate that part in a cell.", "known_error": "These weren't themselves checked against measurements. In 356 oxide cells both constants were a median 2% above those of a method in VASP, whose static constant erred by about 25% against measured oxides. That one was 1.6 to 1.8 times too high for five of nine films with much La or Zr, and only 0.4 to 0.6 of the four highest measured constants, those of Nb₂O₅, SrTa₂O₆, LaLuO₃ and a bismuth borate.", "electronic_dielectric_constant": 4.63, "static_dielectric_constant": 15.4, "mean_born_charges_e": {"In": 3.27, "O": -2.18, "Zn": 2.1}}, "notes_on_the_results": {"remarks": ["2 of the 6 melts showed Bragg peaks at first, and ended amorphous only when cooled again, faster."]}, "run_times": ["r²SCAN+rVV10 relaxation, perturbation theory with a field and Allen–Feldman sums in our DFT code (100 atoms): 599 s on 16 vCPUs (AMD EPYC)."]}